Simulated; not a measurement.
{"formula": "ReO2F3", "space_group": "P2_1/c", "property": "spin–orbit splittings at the band edges", "method": {"name": "r²SCAN with spin–orbit coupling", "program": "dft", "known_error": "In our tests on 11 semiconductors with no atom heavier than tellurium, r²SCAN's split-off energies were typically 5% under the measured ones (in Carrier and Wei, arXiv:cond-mat/0403409), while its gaps are usually too narrow, and its spin splittings have had only one test against measurement (Sakano et al., arXiv:1205.3005)."}, "notes": ["The bands, and so the gap, were made self-consistent with spin–orbit coupling, with no atom moved.", "The crystal has an inversion, which with time reversal keeps every level twofold, so no band's spins are split.", "Coordinates of k are in the reciprocal axes of the conventional cell.", "The remaining notes are on the crystal's structure and ground state.", "The gap of a halide in r²SCAN+rVV10 is typically 25 to 35% too narrow, by our tests.", "With spin–orbit coupling a gap in r²SCAN+rVV10 is usually too narrow, so it needn't be nearer the real one than the gap without."], "values": {"r²SCAN_gap_without_the_coupling_eV": 4.1, "r²SCAN_gap_with_the_coupling_eV": 3.94, "valence_top_at": "near k = (0, 0.33, 0)", "conduction_bottom_at": "near k = (0.25, 0.5, 0.17)", "valence_spin_splitting_meV": 0, "valence_spin_splitting_coefficient_α_eV_Å": 0, "conduction_spin_splitting_meV": 0, "conduction_spin_splitting_coefficient_α_eV_Å": 0}, "structure": {"cell": {"a": 5.363, "b": 4.817, "c": 12.336, "beta": 99.04}, "sites": [["Re", "4e", 0.1813, 0.2208, 0.3682], ["O", "4e", 0.2444, 0.0882, 0.9826], ["O", "4e", 0.3432, 0.5716, 0.9024], ["F", "4e", 0.0445, 0.0408, 0.2125], ["F", "4e", 0.1332, 0.6002, 0.1098], ["F", "4e", 0.4038, 0.1199, 0.7883]], "relaxed_in": "r²SCAN+rVV10", "starting_structure": "a calculated one from the Materials Project"}, "ground_state": {"method": "r²SCAN+rVV10", "program": "dft", "energy_above_hull_meV_per_atom": 0, "magnetic_order": "none"}, "notes_on_the_results": {"notes": ["Without the coupling, neither edge is a threefold level that lies clear of the other bands, so no split-off energy is given."]}, "run_times": {"this_property": ["r²SCAN single point (24 atoms, 32 k-points): 14 s on 4 vCPUs (AMD EPYC).", "r²SCAN single point (24 atoms, 120 k-points): 15 s on 16 vCPUs (AMD EPYC).", "r²SCAN single point with band energies, 2 runs (24 atoms, 32 k-points): 10 s (bands at 53 k-points) and 14 s (bands at 95 k-points) on 16 vCPUs (AMD EPYC).", "r²SCAN single point with band energies (24 atoms, 32 k-points, bands at 15 k-points): 19 s on 4 vCPUs (AMD EPYC).", "r²SCAN+SOC single point with band energies (24 atoms, 32 k-points, with a search for the band edges over many further k-points): 17 s on 16 vCPUs (AMD EPYC).", "Together these used 17 vCPU-minutes."]}}